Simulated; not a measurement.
{"formula": "Pb5Zr4TiO15", "space_group": "Cm", "property": "point defect", "of": {"defect": "Al on Ti's site"}, "method": {"name": "r²SCAN supercell at one k-point, searched from several starting structures in PBEsol, relaxed in VASP, given its energies by single points in our DFT code, corrected for its size, and set against HSE06's band edges", "program": "VASP 6.6.1 for the supercells' structures, with our DFT code for their energies, our DFT code for the band edges and the permittivity, and pydefect 0.10.1 for the correction", "known_error": "Twenty-four acceptors' levels were 0.26 eV from measured ones on average, and mostly too deep; formation energies were 0.5 eV off for Schottky and Frenkel pairs, nearly all in halides, and a like calculation of neutral oxygen vacancies was 0.8 eV off. All those tests but the oxygen vacancies' had VASP's energies for the supercells, and not our DFT code's. The cells weren't relaxed again in our DFT code, which would usually change the energies only slightly."}, "notes": ["Charges from +3 to −1 were calculated, in a supercell of 125 atoms whose images lie 9.3 Å apart. There, at one mean-value k-point, away from Γ, VASP relaxed 17 defect structures with PBEsol, and then, with r²SCAN, the best at each charge that the defect held. A relaxation stops, often at its first step in the second functional, once it is predicted to gain under 4 meV more in the first or 8 meV in the second, and that gain is counted. One that runs out of steps may have up to 50 meV left. The size correction (after Kumagai and Oba) uses a static permittivity of 22 to 62 by axis.", "This Al has no valence electron left to give once the defect's charge is −1, so at +1 the further holes are on the host's atoms. Only the nearest neighbours are listed, so longer bonds may be left out. In such a compound of Pb and Ti, HSE06's gap may be too wide as well as too narrow, and the levels' depths err with it. The edges' error also passes into the formation energies of charged states, and of those with a shallow or localised carrier.", "The remaining notes are on the crystal's structure and ground state.", "In a wide-gap oxide of Ti, V, Nb, Ta, Mo or W, the gap in r²SCAN is typically 0 to 15% below the measured edge of absorption, by our tests.", "With spin–orbit coupling a gap in r²SCAN is usually too narrow, so it needn't be nearer the real one than the gap without."], "caution": "Some of these results are doubtful; see the notes after them.", "structure": {"cell": {"a": 5.959, "b": 5.865, "c": 20.567, "beta": 90.74}, "sites": [["Pb", "2a", 0, 0, 0], ["Pb", "2a", 0.0004, 0, 0.204], ["Pb", "2a", -0.0019, 0, 0.7963], ["Pb", "2a", -0.0017, 0, 0.408], ["Pb", "2a", 0.9945, 0, 0.5936], ["Zr", "2a", 0.4425, 0, 0.704], ["Zr", "2a", 0.4457, 0, 0.315], ["Zr", "2a", 0.4443, 0, 0.9077], ["Zr", "2a", 0.4455, 0, 0.1115], ["Ti", "2a", 0.468, 0, 0.5099], ["O", "2a", 0.3956, 0, 0.6049], ["O", "2a", 0.4003, 0, 0.0126], ["O", "2a", 0.4, 0, 0.421], ["O", "2a", 0.3993, 0, 0.8088], ["O", "2a", 0.402, 0, 0.2165], ["O", "4b", 0.1554, 0.2525, 0.5147], ["O", "4b", 0.1613, 0.2368, 0.7122], ["O", "4b", 0.1637, 0.2364, 0.1196], ["O", "4b", 0.1655, 0.2375, 0.3231], ["O", "4b", 0.1624, 0.2363, 0.9157]], "relaxed_in": "r²SCAN", "starting_structure": "a calculated one from the Materials Project"}, "values": {"host_band_gap_eV": 3.99, "stable_charges": [-1], "further_charges_may_be_stable": true, "transition_levels": [], "formation_energy_with_fermi_level_at_valence_band_top_eV": {"-1": 2.27}, "formation_energy_with_fermi_level_in_mid_gap_eV": 0.27, "growth_for_these_energies": {"favours_the_defect": "most", "chemical_potentials_from_elements_at_0_K_eV": {"Al": -6.62, "Ti": -8.03}, "in_equilibrium_with": ["the phases into which the crystal would decompose, in its place", "O₂ gas at 1000 K and 1 bar", "solid PbO from the Materials Project", "solid PbTiO₃ from the Materials Project", "solid Al₂O₃ from the Materials Project"]}}, "ground_state": {"method": "r²SCAN", "program": "our DFT code", "energy_above_hull_meV_per_atom": 34, "magnetic_order": "none"}, "notes_on_the_results": {"notes": ["Aligned by the mean electrostatic potential, HSE06's valence-band top lies 0.44 eV below r²SCAN's, and its conduction-band bottom 0.24 eV above r²SCAN's, whose gap is 3.31 eV with the supercell's settings. These values leave out spin–orbit coupling, which narrows the ground state's gap by 0.20 eV. Unless it is said below, a deep level stays put while those edges move, so its depth changes by that edge's shift.", "The formation energies and levels are from single points in our DFT code with r²SCAN, at the same k-point, on the structures that VASP relaxed: the perfect cell's and the defect's at charges of +3, +2, +1, 0 and −1, and also as the trapped hole distorts it. The elements' energies are our DFT code's too, as the chemical potentials are. The structures, the spins, the orbitals that decide which states count and the relaxation that follows a capture are VASP's. So are r²SCAN's own gap and band edges above.", "At a charge of −1, it has 4 O at 1.82 to 1.88 Å, where Ti had 4 O at 1.83 to 2.01 Å. At a charge of +1, it has 5 O at 1.82 to 2.12 Å, where Ti had 4 O at 1.83 to 2.01 Å, and 2 O atoms have moved 0.6 to 0.8 Å off their sites. At a charge of +2, with one unpaired electron and 75% of the atoms' spin on two O, it has 6 O at 1.83 to 2.12 Å, where Ti had 4 O at 1.83 to 2.01 Å, and lies 0.7 Å off the site, and one O atom has moved 1.5 Å off its site, and two O have formed a bond of 1.37 Å.", "These energies put the crystal 34 meV per atom above its competing phases of other formulas, so it is taken as level with them, which narrows the chemical potentials' range or fixes them.", "The following capture's numbers are only for information, and aren't settled, since the energy of one of its two charges isn't. At a charge of 0 the defect can capture an electron from the conduction-band bottom, which frees 3.50 eV. The atoms then move, by 9.6 amu^½ Å in mass-weighted distance, and give 1.20 eV to phonons, so the emission peaks at 2.30 eV. Of that relaxation, 0.20 eV is the correction for the cell's size, mostly for the ions' polarisation beyond it. The motion and its forces are only those within the cell. By the forces that set off that motion, the phonons' mean energy is 44 meV, and so the Huang–Rhys factor is 27. That makes the band 0.54 eV wide at half its height in the cold, and 0.65 eV at 300 K. The two states' parabolas cross 1.1 eV up, which is the classical barrier to capture without light. Any error in HSE06's gap passes into these energies. This capture is at the level (0/−1), 0.49 eV above the valence-band top and 3.50 eV below the conduction-band bottom. That isn't among the levels above, since the state at a charge of 0 misses being stable by 0.08 eV where it comes nearest. In that state the hole traps itself. 70% of its orbital is on one O, with 6% on another O nearby. The first O's bond to Al, of 1.82 Å, lengthens by 0.05 Å, its bond to Ti, of 2.23 Å, lengthens by 0.40 Å, and its 2 bonds to Pb, of 2.34 to 2.61 Å, lengthen by between 0.19 and 0.41 Å. The O moves 0.36 Å relative to those neighbours.", "These further numbers aren't settled. A state at a charge of +3 isn't counted, since this method can't put a further, loosely held hole on the same footing as the trapped first one. If it is counted, then by r²SCAN's own states, at +3, +2, +1, 0 and −1, without the trapped one, (+3/−1) lies 0.60 eV above the valence-band top.", "At a charge of +1, but for the move of the valence-band top to HSE06's, holes are bound hardly more deeply than in the perfect crystal, if at all, and may lie on the host. So that charge isn't counted. Whether a charge more positive than −1 is stable isn't known, since that turns on an energy that this method can't give.", "These numbers aren't settled, and are only for information. With the Fermi level at the valence-band top, the formation energy came out at 0.57 eV at a charge of +2, 1.13 eV at +1 and 1.77 eV at 0. Counted from the valence-band top, the runs put the level (+2/+1) at 0.56 eV and the level (+1/−1) at 0.57 eV.", "O₂ is taken as no richer than at 1000 K and 1 bar, and all else is at 0 K. With the Fermi level less than 1.73 eV below the conduction-band bottom its energy is below zero, so it would form until it had pushed the Fermi level back."]}, "run_times": {"this_property": ["Our DFT code, r²SCAN single point, 8 runs: from 38 s (25 atoms, 32 k-points) to 5.7 min (125 atoms, 1 k-point, spin-polarised, charged cell) on 4 vCPUs (Intel Xeon), summing to 22 min.", "Our DFT code, HSE06 single point with band energies (25 atoms, 25 k-points, bands at 4 k-points): 3.2 min on 16 vCPUs (AMD EPYC).", "Our DFT code, r²SCAN single point with band energies, 2 runs (25 atoms, 50 k-points): 32 s (bands at 4 k-points) and 33 s (bands at 15 k-points) on 4 vCPUs (Intel Xeon).", "Our DFT code, r²SCAN DFPT Γ-point phonons, permittivity and Born charges with their ground state (25 atoms, 32 k-points, further k-points of its own for the field's response): 6.8 min on 4 vCPUs (Intel Xeon 6975P-C).", "pydefect, finite-size charge corrections, 33 runs: 3 to 10 s each on 4 vCPUs, summing to 2.1 min.", "Its runs, timed or not, include those on the perfect crystal, and any on an element, but not those behind its hull of competing phases."]}}